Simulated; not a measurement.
{"material": "I4/mcm Ni₂B(110) on Pm-3m LaPd₃(100)", "family": "joints between two conductors", "design": {"substrate": "LaPd3", "film": "Ni2B", "fit": 1}, "method": "One abrupt interface between two stoichiometric slabs in vacuum, at 0 K, with the film strained to the substrate. Indices are on the axes of each space group's standard setting. Each crystal was relaxed beforehand in r²SCAN+rVV10 in VASP. The learned potential PET-MAD ranked its faces and endings, and with D3 chose the arrangement, and but for magnetic metals and some other magnets set the film's thinning and inner displacements and each slab's far face, which DFT holds as they are. r²SCAN+rVV10 in our DFT code (PAW, 480 eV, dipole correction) relaxed up to 6 Å on each side of the interface, and the same atoms of each slab alone, for up to three pairs of endings. The values are those of the pair with the highest work of separation less the cost of its two cuts, which is the potential's less what the bare slabs gain in DFT.", "check_against_measurements": {"summary": "The works were compared with published values for 30 pairs. The 6 pairs of solid elements, whose values rest on estimated surface energies, were 0.27 J/m² off (root mean square), but the 24 of a metal on a carbide, nitride or boride, mostly measured as liquid drops and then raised by 28% (the median by which the solid metals' calculated surface energies exceed their liquids' measured surface tensions), were 1.3 J/m² too high on average, and their differences hardly beat predicting none (1.15 against 1.26 J/m²). The work functions of 41 faces, nearly all of elements, were 0.31 eV off, and 0.11 eV too low on average. Works between other compounds, and the distance, are unchecked. About a fifth of the library was added after this comparison: most of its magnets, ordered alloys and semimetals, every crystal of over 24 atoms, and those with Pr, Nd or a noble gas.", "properties": {"work of separation": {"bar": "missed, with an error in a change of 1.18 J/m², against a bar of 0.45 and 1.44 for predicting no change", "least_change_taken_as_resolved": "1.45 J/m²"}, "contact potential": {"bar": "missed, with an error in a change of 0.41 eV, against a bar of 0.30 and 0.82 for predicting no change", "least_change_taken_as_resolved": "0.45 eV"}}}, "warnings": ["Nothing tests how far the two crystals would react in time, or whether this interface could be grown. Other faces, endings or oxygen contents can give very different values."], "caution": "Some of these results are doubtful; see the notes after them.", "substrate": {"formula": "LaPd3", "space_group": "Pm-3m", "lattice_lengths_A": [4.184, 4.184, 4.184], "face": "(100)", "cells_in_the_ending": 1, "outer_planes_before_relaxing": "Pd₂, LaPd at 2.1 Å", "on_the_relaxed_bare_face": "each element's outermost atom lies at a depth of 0.0 Å for Pd and 1.9 Å for La", "bare_work_function_eV": 4.83}, "film": {"formula": "Ni2B", "space_group": "I4/mcm", "lattice_lengths_A": [4.922, 4.922, 4.195], "face": "(110)", "cells_in_the_ending": 1, "outer_planes_before_relaxing": "Ni, B₂ at 0.6 Å, Ni at 1.1 Å, Ni₂ at 2.3 Å", "on_the_relaxed_bare_face": "each element's outermost atom lies at a depth of 0.0 Å for Ni and 0.5 Å for B", "note": "The lattice lengths are the unstrained crystal's, and the bare levels the strained film's.", "bare_work_function_eV": 4.77}, "fit": "6 cells of Ni₂B(110) on 5 of LaPd₃(100), with [001] along [010], in 87.5 Å² and 204 atoms; the film is strained by +0.2% and −0.3% in the plane and +0.2% along its normal", "values": {"work_of_separation_J_per_m2": 3.68, "shortest_distance_across_A": 2.17, "contact_potential_eV": -0.07}, "standard_errors": {}, "definitions": {"work_of_separation_J_per_m2": "The energy to part the interface into two relaxed slabs, with the film still strained.", "shortest_distance_across_A": "The shortest distance between an atom of the substrate and one of the film.", "contact_potential_eV": "The film's work function less the substrate's, on the bare faces that join."}, "search": ["the learned potential PET-MAD, with D3's dispersion, relaxed 32 placings of 4 pairs of endings, and has a work of separation of 3.84 J/m² for this one", "LaPd₃ ends, before relaxing and in one cell of its face, in Pd₂, LaPd at 2.1 Å", "Ni₂B ends, before relaxing and in one cell of its face, in Ni, B₂ at 0.6 Å, Ni at 1.1 Å, Ni₂ at 2.3 Å"], "other_endings": ["in the same DFT with Ni₂B ending in Ni₂, Ni at 1.2 Å, B₂ at 1.7 Å, Ni at 2.3 Å, which ranks 0.20 J/m² behind: contact potential −0.06 eV and work of separation 3.49 J/m², with a bare work function of 4.77 eV for Ni₂B and Ni–Pd nearest across (its joined cell's furthest atom, of Pd, moved 0.85 Å)", "in the same DFT with LaPd₃ ending in LaPd, Pd₂ at 2.1 Å and Ni₂B ending in Ni₂, Ni at 1.2 Å, B₂ at 1.7 Å, Ni at 2.3 Å, which ranks 0.63 J/m² behind: contact potential +1.69 eV and work of separation 3.03 J/m², with a bare work function of 3.08 eV for LaPd₃, a bare work function of 4.77 eV for Ni₂B and Ni–Pd nearest across (its joined cell's furthest atom, of La, moved 0.24 Å)"], "bonding": "shortest distance across 2.17 Å (B–Pd, the film's atom first); contacts within 1.17 times their covalent radii and 0.7 Å of both atoms' shortest: B–Pd 16.0 per nm² at 2.17–2.44 Å, Ni–Pd 36.6 per nm² at 2.38–2.85 Å, Ni–La 1.1 per nm² at 3.27 Å", "structure": {"cell_A": [[4.184, 0.0, 0.0], [0.0, 20.919, 0.0], [0.0, 0.0, 38.4]], "symbols": "La Pd Pd Pd La Pd Pd Pd La Pd Pd Pd La Pd Pd Pd La Pd Pd Pd La Pd Pd Pd La Pd Pd Pd La Pd Pd Pd La Pd Pd Pd La Pd Pd Pd La Pd Pd Pd La Pd Pd Pd La Pd Pd Pd La Pd Pd Pd La Pd Pd Pd Ni Ni Ni B B Ni Ni Ni Ni B B Ni Ni Ni Ni B B Ni Ni Ni Ni B B Ni Ni Ni Ni B B Ni Ni Ni Ni B B Ni Ni Ni Ni B B Ni Ni Ni Ni B B Ni Ni Ni Ni B B Ni Ni Ni Ni B B Ni Ni Ni Ni B B Ni Ni Ni Ni B B Ni Ni Ni Ni B B Ni Ni Ni Ni B B Ni Ni Ni Ni B B Ni Ni Ni Ni B B Ni Ni Ni Ni B B Ni Ni Ni Ni B B Ni Ni Ni Ni B B Ni Ni Ni Ni B B Ni Ni Ni Ni B B Ni Ni Ni Ni B B Ni Ni Ni Ni B B Ni Ni Ni Ni B B Ni", "substrate_atoms": 60, "positions_from_the_learned_potential_A": [[0.0, 0.0, 6.79], [2.09, 2.09, 7.18], [0.0, 2.09, 9.0], [2.09, 20.92, 9.0], [4.18, 20.92, 11.13], [2.09, 2.09, 11.11], [0.03, 2.06, 13.14], [2.07, 20.87, 13.23], [4.13, 0.14, 15.59], [2.14, 2.06, 14.97], [1.93, 2.34, 17.65], [1.93, 20.54, 17.68], [0.0, 4.18, 6.79], [2.09, 6.27, 7.18], [0.0, 6.28, 9.0], [2.09, 4.18, 9.0], [4.18, 4.18, 11.13], [2.09, 6.27, 11.11], [0.04, 6.28, 13.22], [2.15, 4.19, 13.16], [0.19, 4.08, 15.36], [2.16, 6.19, 15.1], [1.72, 6.71, 17.71], [3.77, 5.1, 17.66], [0.0, 8.37, 6.79], [2.09, 10.46, 7.18], [0.0, 10.46, 9.0], [2.09, 8.36, 9.0], [4.18, 8.37, 11.13], [2.09, 10.46, 11.11], [4.17, 10.36, 13.24], [2.07, 8.34, 13.27], [4.08, 8.27, 15.63], [2.06, 10.4, 15.21], [3.9, 11.03, 17.55], [1.83, 9.31, 17.71], [0.0, 12.55, 6.79], [2.09, 14.64, 7.18], [0.0, 14.64, 9.0], [2.09, 12.55, 9.0], [4.18, 12.55, 11.13], [2.09, 14.64, 11.11], [4.13, 14.66, 13.15], [2.08, 12.49, 13.15], [4.17, 12.47, 15.23], [2.01, 14.68, 14.97], [4.07, 14.76, 16.68], [1.96, 13.44, 17.73], [0.0, 16.74, 6.79], [2.09, 18.82, 7.18], [0.0, 18.83, 9.0], [2.09, 16.73, 9.0], [4.18, 16.73, 11.13], [2.09, 18.83, 11.11], [4.16, 18.94, 13.24], [2.06, 16.83, 13.15], [4.12, 16.93, 15.2], [2.02, 18.95, 15.35], [4.01, 18.65, 17.49], [1.95, 16.3, 17.69], [1.85, 20.7, 31.61], [1.85, 2.13, 31.61], [1.85, 4.44, 30.67], [0.8, 2.7, 30.01], [2.9, 2.7, 30.01], [1.85, 0.96, 29.4], [1.85, 3.27, 28.27], [1.85, 5.61, 28.27], [1.85, 0.96, 27.1], [2.9, 2.7, 26.52], [0.81, 2.7, 26.53], [1.85, 4.44, 25.95], [1.85, 20.7, 24.78], [1.85, 2.13, 24.78], [1.84, 4.44, 23.61], [0.8, 2.69, 23.03], [2.89, 2.7, 23.04], [1.85, 0.96, 22.45], [1.83, 3.25, 21.29], [1.8, 5.62, 21.31], [1.88, 0.95, 20.07], [2.93, 2.7, 19.54], [0.75, 2.7, 19.54], [1.75, 4.45, 19.05], [1.85, 6.75, 31.61], [1.85, 9.1, 31.61], [1.85, 11.41, 30.67], [0.8, 9.67, 30.01], [2.9, 9.67, 30.01], [1.85, 7.93, 29.4], [1.85, 10.24, 28.27], [1.85, 12.59, 28.27], [1.85, 7.93, 27.1], [2.9, 9.67, 26.52], [0.81, 9.67, 26.53], [1.85, 11.41, 25.95], [1.85, 6.75, 24.78], [1.85, 9.1, 24.78], [1.85, 11.41, 23.62], [0.8, 9.66, 23.05], [2.88, 9.67, 23.05], [1.83, 7.92, 22.46], [1.83, 10.22, 21.32], [1.86, 12.59, 21.34], [1.79, 7.94, 20.1], [2.93, 9.68, 19.61], [0.7, 9.69, 19.58], [1.83, 11.4, 19.12], [3.94, 3.27, 31.61], [3.94, 5.62, 31.61], [3.94, 7.93, 30.67], [2.9, 6.18, 30.01], [0.8, 6.18, 30.01], [3.94, 4.44, 29.4], [3.94, 6.76, 28.27], [3.94, 9.1, 28.27], [3.94, 4.44, 27.1], [0.81, 6.18, 26.52], [2.9, 6.18, 26.53], [3.94, 7.93, 25.95], [3.95, 3.27, 24.78], [3.94, 5.62, 24.78], [3.93, 7.92, 23.61], [2.88, 6.18, 23.04], [0.79, 6.19, 23.04], [3.93, 4.44, 22.49], [3.9, 6.76, 21.29], [3.93, 9.09, 21.32], [3.86, 4.41, 20.16], [0.68, 6.17, 19.57], [2.86, 6.19, 19.59], [3.87, 7.95, 18.87], [1.85, 13.73, 31.61], [1.85, 16.08, 31.61], [1.85, 18.39, 30.67], [0.8, 16.64, 30.01], [2.9, 16.64, 30.01], [1.85, 14.9, 29.4], [1.85, 17.22, 28.27], [1.85, 19.56, 28.27], [1.85, 14.9, 27.1], [2.9, 16.64, 26.52], [0.81, 16.64, 26.53], [1.85, 18.39, 25.95], [1.85, 13.72, 24.78], [1.85, 16.08, 24.78], [1.86, 18.4, 23.61], [0.82, 16.65, 23.05], [2.9, 16.65, 23.05], [1.86, 14.91, 22.48], [1.88, 17.23, 21.32], [1.88, 19.58, 21.3], [1.88, 14.91, 20.14], [2.97, 16.68, 19.59], [0.82, 16.67, 19.58], [1.9, 18.42, 19.07], [3.94, 10.24, 31.61], [3.94, 12.59, 31.61], [3.94, 14.9, 30.67], [2.9, 13.16, 30.01], [0.8, 13.16, 30.01], [3.94, 11.41, 29.4], [3.94, 13.73, 28.27], [3.94, 16.07, 28.27], [3.94, 11.41, 27.1], [0.81, 13.16, 26.52], [2.9, 13.16, 26.53], [3.94, 14.9, 25.95], [3.95, 10.24, 24.78], [3.94, 12.59, 24.78], [3.95, 14.91, 23.62], [2.9, 13.16, 23.06], [0.81, 13.16, 23.06], [3.94, 11.41, 22.51], [3.96, 13.74, 21.34], [3.97, 16.09, 21.33], [3.93, 11.43, 20.19], [0.79, 13.15, 19.61], [2.95, 13.14, 19.62], [3.98, 14.92, 19.07], [3.94, 17.21, 31.61], [3.94, 19.56, 31.61], [3.94, 0.96, 30.67], [2.9, 20.13, 30.01], [0.8, 20.13, 30.01], [3.94, 18.39, 29.4], [3.94, 20.7, 28.27], [3.94, 2.13, 28.27], [3.94, 18.39, 27.1], [0.81, 20.13, 26.52], [2.9, 20.13, 26.53], [3.94, 0.96, 25.95], [3.95, 17.21, 24.78], [3.94, 19.56, 24.78], [3.95, 0.96, 23.6], [2.9, 20.14, 23.04], [0.82, 20.14, 23.04], [3.96, 18.4, 22.49], [3.97, 20.72, 21.31], [3.93, 2.12, 21.29], [3.99, 18.38, 20.16], [0.77, 20.13, 19.56], [3.01, 20.12, 19.58], [3.99, 0.95, 18.85]], "relaxed_positions_A": [[0.0, 0.0, 6.79], [2.09, 2.09, 7.18], [0.0, 2.09, 9.0], [2.09, 20.92, 9.0], [4.18, 20.92, 11.13], [2.09, 2.09, 11.11], [-0.01, 2.06, 13.15], [2.06, 20.87, 13.22], [4.11, 0.1, 15.54], [2.08, 2.06, 14.98], [1.93, 2.35, 17.66], [1.94, 20.56, 17.69], [0.0, 4.18, 6.79], [2.09, 6.27, 7.18], [0.0, 6.28, 9.0], [2.09, 4.18, 9.0], [4.18, 4.18, 11.13], [2.09, 6.27, 11.11], [-0.01, 6.27, 13.22], [2.1, 4.18, 13.16], [0.04, 4.05, 15.35], [2.09, 6.19, 15.08], [1.81, 6.72, 17.7], [3.88, 5.12, 17.68], [0.0, 8.37, 6.79], [2.09, 10.46, 7.18], [0.0, 10.46, 9.0], [2.09, 8.36, 9.0], [4.18, 8.37, 11.13], [2.09, 10.46, 11.11], [4.16, 10.36, 13.23], [2.07, 8.33, 13.27], [4.09, 8.26, 15.62], [2.06, 10.38, 15.19], [3.93, 11.05, 17.55], [1.86, 9.33, 17.71], [0.0, 12.55, 6.79], [2.09, 14.64, 7.18], [0.0, 14.64, 9.0], [2.09, 12.55, 9.0], [4.18, 12.55, 11.13], [2.09, 14.64, 11.11], [4.14, 14.66, 13.15], [2.08, 12.49, 13.15], [4.18, 12.47, 15.23], [2.03, 14.68, 15.0], [4.09, 14.75, 16.71], [1.98, 13.43, 17.73], [0.0, 16.74, 6.79], [2.09, 18.82, 7.18], [0.0, 18.83, 9.0], [2.09, 16.73, 9.0], [4.18, 16.73, 11.13], [2.09, 18.83, 11.11], [4.15, 18.92, 13.23], [2.06, 16.83, 13.15], [4.13, 16.92, 15.21], [2.02, 18.94, 15.34], [4.01, 18.68, 17.49], [1.97, 16.3, 17.69], [1.87, 20.71, 31.62], [1.87, 2.14, 31.62], [1.87, 4.45, 30.69], [0.82, 2.71, 30.02], [2.91, 2.71, 30.02], [1.87, 0.96, 29.42], [1.87, 3.28, 28.29], [1.87, 5.62, 28.29], [1.87, 0.96, 27.11], [2.92, 2.71, 26.54], [0.82, 2.71, 26.54], [1.87, 4.45, 25.97], [1.87, 20.71, 24.8], [1.87, 2.14, 24.8], [1.86, 4.44, 23.62], [0.82, 2.7, 23.05], [2.91, 2.7, 23.05], [1.87, 0.97, 22.46], [1.87, 3.27, 21.3], [1.85, 5.62, 21.31], [1.89, 0.96, 20.09], [2.95, 2.7, 19.57], [0.79, 2.7, 19.57], [1.82, 4.47, 19.03], [1.87, 6.76, 31.62], [1.87, 9.11, 31.62], [1.87, 11.42, 30.69], [0.82, 9.68, 30.02], [2.91, 9.68, 30.02], [1.87, 7.94, 29.42], [1.87, 10.25, 28.29], [1.87, 12.59, 28.29], [1.87, 7.94, 27.11], [2.92, 9.68, 26.54], [0.82, 9.68, 26.54], [1.87, 11.42, 25.97], [1.87, 6.76, 24.8], [1.87, 9.11, 24.8], [1.87, 11.42, 23.64], [0.82, 9.67, 23.07], [2.9, 9.67, 23.07], [1.86, 7.93, 22.48], [1.86, 10.23, 21.33], [1.88, 12.59, 21.34], [1.85, 7.95, 20.13], [2.96, 9.67, 19.63], [0.75, 9.67, 19.62], [1.86, 11.4, 19.11], [3.96, 3.28, 31.62], [3.96, 5.63, 31.62], [3.96, 7.94, 30.69], [2.91, 6.19, 30.02], [0.82, 6.19, 30.02], [3.96, 4.45, 29.42], [3.96, 6.76, 28.29], [3.96, 9.11, 28.29], [3.96, 4.45, 27.11], [0.82, 6.19, 26.54], [2.92, 6.19, 26.54], [3.96, 7.94, 25.97], [3.96, 3.27, 24.8], [3.96, 5.62, 24.8], [3.95, 7.93, 23.63], [2.9, 6.19, 23.06], [0.82, 6.19, 23.06], [3.96, 4.44, 22.49], [3.94, 6.76, 21.31], [3.95, 9.09, 21.34], [3.93, 4.41, 20.16], [0.76, 6.2, 19.59], [2.91, 6.21, 19.61], [3.93, 7.96, 18.88], [1.87, 13.74, 31.62], [1.87, 16.09, 31.62], [1.87, 18.4, 30.69], [0.82, 16.65, 30.02], [2.91, 16.65, 30.02], [1.87, 14.91, 29.42], [1.87, 17.22, 28.29], [1.87, 19.57, 28.29], [1.87, 14.91, 27.11], [2.92, 16.65, 26.54], [0.82, 16.65, 26.54], [1.87, 18.4, 25.97], [1.87, 13.73, 24.8], [1.87, 16.08, 24.8], [1.88, 18.4, 23.63], [0.83, 16.66, 23.07], [2.92, 16.66, 23.07], [1.88, 14.91, 22.49], [1.89, 17.24, 21.32], [1.89, 19.59, 21.3], [1.89, 14.91, 20.15], [2.96, 16.69, 19.61], [0.84, 16.68, 19.6], [1.91, 18.42, 19.03], [3.96, 10.25, 31.62], [3.96, 12.6, 31.62], [3.96, 14.91, 30.69], [2.91, 13.17, 30.02], [0.82, 13.17, 30.02], [3.96, 11.42, 29.42], [3.96, 13.74, 28.29], [3.96, 16.08, 28.29], [3.96, 11.42, 27.11], [0.82, 13.17, 26.54], [2.92, 13.17, 26.54], [3.96, 14.91, 25.97], [3.96, 10.25, 24.8], [3.96, 12.6, 24.8], [3.97, 14.91, 23.63], [2.92, 13.17, 23.07], [0.83, 13.17, 23.08], [3.96, 11.42, 22.51], [3.97, 13.74, 21.35], [3.98, 16.09, 21.33], [3.96, 11.43, 20.19], [0.81, 13.16, 19.63], [2.97, 13.15, 19.64], [3.99, 14.93, 19.08], [3.96, 17.22, 31.62], [3.96, 19.57, 31.62], [3.96, 0.96, 30.69], [2.91, 20.14, 30.02], [0.82, 20.14, 30.02], [3.96, 18.4, 29.42], [3.96, 20.71, 28.29], [3.96, 2.14, 28.29], [3.96, 18.4, 27.11], [0.82, 20.14, 26.54], [2.92, 20.14, 26.54], [3.96, 0.96, 25.97], [3.96, 17.22, 24.8], [3.96, 19.57, 24.8], [3.96, 0.96, 23.62], [2.91, 20.15, 23.05], [0.84, 20.14, 23.06], [3.97, 18.41, 22.49], [3.98, 20.73, 21.31], [3.96, 2.13, 21.3], [4.0, 18.39, 20.16], [0.79, 20.15, 19.58], [3.01, 20.14, 19.59], [4.0, 0.98, 18.85]], "largest_force_eV_per_A": 0.019}, "notes_on_the_results": {"warnings": ["The joined cell has rearranged, moving an atom of Pd in LaPd₃ by 2.3 Å, and another search could end elsewhere."]}, "run_times": ["structure search with the learned potential PET-MAD and D3 (204 atoms): 379 s on 16 vCPUs (AMD EPYC).", "r²SCAN+rVV10 relaxation of a slab in our DFT code, 7 runs (60 to 204 atoms): 43 to 1,620 s each on 16 vCPUs (AMD EPYC, Intel Xeon).", "r²SCAN+rVV10 single point of a slab in our DFT code, 3 runs (204 atoms): 383 to 455 s each on 60 vCPUs (Intel Xeon).", "r²SCAN+rVV10 single point of a slab in our DFT code, 4 runs (60 to 144 atoms): 57 to 280 s each on 16 vCPUs (AMD EPYC, Intel Xeon)."]}